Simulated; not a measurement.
{"formula": "Cu2Al2Te3S", "space_group": "C2", "property": "point defect", "of": {"defect": "Si on Al's site"}, "method": {"name": "DD-RSH-CAM supercell at one k-point, with the atoms held where r²SCAN+rVV10 left them after a search in PBEsol, and corrected for its size", "program": "VASP 6.6.1, with our DFT code for the band gap and the permittivities, our DFT code for the step to the valence-band top, and pydefect 0.10.1 for the correction", "known_error": "Seventeen donors' levels were 0.19 eV from measured ones on average, but the six deeper than 0.1 eV were 0.4 off and the worst 1.7. Any check of this hybrid's levels against measurement, here or in the notes, used r²SCAN's step from the supercell's highest filled level to the valence-band top. None was repeated with the hybrid's own step, which is used here. That step is calculated in our DFT code, and is taken to be the same in VASP."}, "notes": ["Charges from +1 to −3 were calculated, in a supercell of 48 atoms whose images lie 10.9 Å apart. There, at one mean-value k-point, away from Γ, VASP relaxed 22 defect structures with PBEsol, and then, with r²SCAN+rVV10, the best at each charge that the defect held. A relaxation stops, often at its first step in the second functional, once it is predicted to gain under 4 meV more in the first or 8 meV in the second, and that gain is counted. One that runs out of steps may have up to 50 meV left. The size correction (after Kumagai and Oba) uses a static permittivity of 9.6 to 10.1 by axis.", "Only the nearest neighbours are listed, so longer bonds may be left out.", "The remaining notes are on the crystal's structure and ground state.", "r²SCAN+rVV10 puts Cu's and Ag's filled d levels too high, so such a compound's gap is typically 0.6 to 1.1 eV too narrow, and can close."], "caution": "Some of these results are doubtful; see the notes after them.", "structure": {"cell": {"a": 12.879, "b": 5.823, "c": 5.836, "beta": 116.21}, "sites": [["Cu", "4c", 0.1137, 0, 0.8369], ["Al", "4c", 0.1178, 0.4522, 0.387], ["Te", "2a", 0, 0.7277, 0], ["Te", "4c", 0.2496, 0.7212, 0.7611], ["S", "2b", 0, 0.229, 0.5]], "relaxed_in": "r²SCAN+rVV10", "starting_structure": "a calculated one from the Open Quantum Materials Database"}, "values": {"host_band_gap_eV": 2.47, "stable_charges": [1, 0, -1], "transition_levels": [{"charges": "+1/0", "above_valence_band_eV": 1.7, "below_conduction_band_eV": 0.77}, {"charges": "0/-1", "above_valence_band_eV": 1.83, "below_conduction_band_eV": 0.64}]}, "ground_state": {"method": "r²SCAN+rVV10", "program": "our DFT code", "energy_above_hull_meV_per_atom": 33, "magnetic_order": "none"}, "notes_on_the_results": {"notes": ["VASP then ran DD-RSH-CAM on five of the defect's structures and on the perfect cell, with the atoms held. Those are the states that were stable in r²SCAN or might become so, and the hybrid hasn't tested any other charge. The valence-band top is the perfect cell's highest level, moved by DD-RSH-CAM's own step from its k-point to the true top, and the gap of 2.5 eV is DD-RSH-CAM's by our DFT code. These values leave out spin–orbit coupling, which narrows the ground state's gap by 0.07 eV. The step from the perfect cell's highest filled level to the valence-band top is 0.18 eV, by two DD-RSH-CAM runs in our DFT code on r²SCAN+rVV10's structures: the perfect supercell at its one k-point, and the crystal's own cell on a k-mesh. Having only one k-point shifts that level, usually downwards through the exact exchange, and counting the step from it cancels that error. DD-RSH-CAM's share of exact exchange falls from 100% at short range to 12% at long range, which is the inverse of the crystal's electronic permittivity, and is half way between at 0.4 Å. In our tests DD-RSH-CAM gives Cu₂O its measured gap, but makes those of CuCl, CuBr and CuI 0.5 to 0.8 eV too wide.", "As the Fermi level rises through the gap, the defect's charge goes from +1 to 0, then −1. (+1/0) lies 1.70 eV above the valence-band top and 0.77 eV below the conduction-band bottom. (0/−1) lies 1.83 eV above the valence-band top and 0.64 eV below the conduction-band bottom.", "Counting from the valence-band top, the study from r²SCAN+rVV10's energies, in HSE06's gap of 2.1 eV, has (+1/0) at 1.38 eV; (0/−1) at 1.49 eV. That puts (+1/0) 0.68 eV and (0/−1) 0.57 eV below HSE06's conduction-band bottom.", "At a charge of +1, it has 1 S at 2.23 Å and 3 Te at 2.56 Å, where Al had 1 S at 2.30 Å and 3 Te at 2.60 to 2.64 Å. At a charge of 0, with one unpaired electron and 73% of the atoms' spin on one Si, two Te and one S, it has 1 S at 2.38 Å and 3 Te at 2.64 to 2.67 Å, where Al had 1 S at 2.30 Å and 3 Te at 2.60 to 2.64 Å. At a charge of −1, it has 1 S at 2.38 Å, 2 Cu at 2.57 to 2.81 Å and 2 Te at 2.67 to 2.73 Å, where Al had 1 S at 2.30 Å and 3 Te at 2.60 to 2.64 Å (of which 1 Te is now 4.03 Å away), and lies 1.6 Å off the site.", "The charge 0 is stable by only 0.07 eV, which is within this method's error, so it may not be stable at all."]}, "run_times": {"this_property": ["Our DFT code, r²SCAN DFPT permittivity and Born charges with their ground state (8 atoms, 128 k-points, further k-points of its own for the field's response): 69 s on 16 vCPUs (AMD EPYC).", "Our DFT code, RPA@r²SCAN dielectric matrix at one q-point with its ground state (8 atoms, 4 k-points, 819 empty bands, 150 eV screening cutoff): 29 s on 16 vCPUs (Intel Xeon).", "Our DFT code, DD-RSH-CAM single point (8 atoms, 75 k-points): 2.6 min on 16 vCPUs (Intel Xeon).", "Our DFT code, DD-RSH-CAM's screened stand-in single point with band energies (8 atoms, 75 k-points, bands at 3 k-points): 2.0 min on 16 vCPUs (AMD EPYC).", "Our DFT code, r²SCAN single point, 2 runs (8 atoms): 8 s (48 k-points) and 55 s (200 k-points) on 4 vCPUs.", "Our DFT code, r²SCAN single point with band energies, 3 runs (8 atoms): from 7 s (48 k-points, bands at 20 k-points) to 31 s (48 k-points, bands at 106 k-points) on 4 vCPUs, summing to 51 s.", "Our DFT code, HSE06 single point with band energies (8 atoms, 75 k-points, bands at 3 k-points): 91 s on 16 vCPUs (AMD EPYC).", "Our DFT code, r²SCAN DFPT Γ-point phonons, permittivity and Born charges with their ground state (8 atoms, 128 k-points, further k-points of its own for the field's response): 1.9 min on 16 vCPUs (AMD EPYC).", "pydefect, finite-size charge corrections, 31 runs: 2 to 3 s each on 4 vCPUs, summing to 80 s.", "Our DFT code, DD-RSH-CAM single point of the perfect supercell for the step to the valence-band top (48 atoms, 1 k-point): 42 s on 16 vCPUs (Intel Xeon).", "Our DFT code, DD-RSH-CAM single point with band edges for the step to the valence-band top (8 atoms, 125 k-points): 62 s on 16 vCPUs (Intel Xeon).", "Its runs, timed or not, include those on the perfect crystal, and the semilocal search for the defect's structures."]}}